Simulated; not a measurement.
{"formula": "Cs4MgCl6", "space_group": "R-3c", "property": "orbital make-up of the electronic states", "method": {"name": "r²SCAN+rVV10, with Löwdin's projections of the states", "program": "our DFT code", "known_error": "In our tests on 61 crystals, our DFT code and VASP agreed within 0.05 eV on a centre and 1 point on a share nine times in ten, but another choice of orbitals often changes a share by 10 to 60% of itself, and typically moves a centre by 0.1 eV, or by 0.3 for an early metal's d and 0.7 for a metal's p."}, "notes": ["Our DFT code projects the states on free atoms' orbitals, made orthogonal by Löwdin's method, and our own script averages over energy, so counts and shares are approximate.", "A shell's centre is the mean energy of the middle 80% of its filled states, over all its element's atoms, and its marks are the means around their 10% and 90% points. Its count includes its share of the bonds, so a formally empty shell has one too.", "Energies are from the valence-band top, and states are counted down to −17 eV. A shell may have gaps between its marks, so its centre is a mean and needn't be a level. Weight in a distant band can pull a mark far out, and the centre too.", "The shares of the highest filled and the lowest empty state are means over any states that are degenerate with them. Those within 0.3 eV can differ, since a flatter band nearby can outweigh that state.", "The empty d shell of Cs isn't projected on, so the other atoms' shares take in part of that weight.", "These states are calculated without spin–orbit coupling, which would split Cs 5p.", "The remaining notes are on the crystal's structure and ground state.", "The gap of a halide in r²SCAN+rVV10 is typically 25 to 35% too narrow, by our tests."], "caution": "Some of these results are doubtful; see the notes after them.", "structure": {"cell": {"a": 12.649, "c": 16.354}, "sites": [["Cs", "6a", 0, 0, 0.25], ["Cs", "18e", 0.3615, 0, 0.25], ["Mg", "6b", 0, 0, 0], ["Cl", "36f", 0.018, 0.1735, 0.4099]], "relaxed_in": "r²SCAN+rVV10", "starting_structure": "a calculated one from the Alexandria database"}, "values": {"filled_shells": {"Cs 5p": {"electrons_per_atom": 6.0, "centre_eV": -5.93, "lower_mark_eV": -6.2, "upper_mark_eV": -5.6}, "Cl 3p": {"electrons_per_atom": 5.8, "centre_eV": -0.7, "lower_mark_eV": -1.8, "upper_mark_eV": -0.1}}, "shares_within_0.3_eV_of_the_valence_band_top_percent": {"Cl 3p": 97, "the rest": 3}, "shares_within_0.3_eV_of_the_conduction_band_bottom_percent": {"Cl 3p": 2, "the rest": 98}, "shares_of_the_highest_filled_state_percent": {"Cl 3p": 98, "the rest": 2}, "shares_of_the_lowest_empty_state_percent": {"the rest": 100}}, "ground_state": {"method": "r²SCAN+rVV10", "program": "our DFT code", "energy_above_hull_meV_per_atom": 21, "magnetic_order": "none"}, "notes_on_the_results": {"notes": ["The highest energy at which Cs 5p holds most of the states is −5.70 eV, and the next band begins 3.15 eV above that.", "The rest of the states lies in shells that aren't named, such as most elements' outer s, or in no orbital, as between the atoms. At the conduction-band bottom it is so large that the named shells are a poor description. Most metals' empty p shells aren't projected on, so their neighbours' counts and shares take in part of that weight."]}, "run_times": {"this_property": ["Our DFT code, r²SCAN+rVV10 single point with density of states (22 atoms, 3×3×3 k-mesh, 6×6×6 k-mesh for the density of states): 43 s on 16 vCPUs (Intel Xeon)."]}}